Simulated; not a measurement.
{"formula": "Li2TiV3O8", "space_group": "R-3m", "property": "Bader charges", "method": {"name": "r²SCAN+U (U = 1.4 eV on Ti and 1 eV on V), with Bader's analysis of the density", "program": "our DFT code", "known_error": "In our tests on over 100 crystals, our DFT code's and VASP's mean charges of an element differed by 0.01 e in the median, and by about 0.3 e at most, in perchlorates, where our DFT code's match a calculation with all the electrons."}, "notes": ["A Bader charge is not an oxidation state: in a salt it's usually smaller, and in an alloy it also counts how the atoms share the space.", "Our own script averages the atoms' charges, and gives any maximum of the density on a bond between two like atoms of a non-metal or metalloid to those atoms.", "Electrons between the atoms, as in an electride, count as an atom's unless the density has a maximum there.", "The remaining notes are on the crystal's structure and ground state.", "r²SCAN+U can choose the wrong magnetic order, or give one to a crystal that really has none."], "caution": "The crystal's structure or ground state is in some doubt; see the notes after the results.", "values": {"mean_charges_e": {"Li": 0.9, "Ti": 2.34, "V": 2.02, "O": -1.28}, "mean_basin_volumes_Å3": {"Li": 3.1, "Ti": 6.8, "V": 7.4, "O": 13.5}}, "structure": {"cell": {"a": 5.875, "c": 14.397}, "sites": [["Li", "6c", 0, 0, 0.3739], ["Ti", "3a", 0, 0, 0], ["V", "9d", 0.5, 0, 0.5], ["O", "6c", 0, 0, 0.2379], ["O", "18h", 0.1506, 0.8494, 0.0864]], "relaxed_in": "r²SCAN+U (U = 1.4 eV on Ti and 1 eV on V)", "starting_structure": "a calculated one from the Materials Project"}, "ground_state": {"method": "r²SCAN+U", "program": "our DFT code", "energy_above_hull_meV_per_atom": 17, "magnetic_order": "ferromagnetic", "kind_of_order_is_decided_in_this_method": false}, "notes_on_the_results": {"notes": ["The remaining notes are on the crystal's structure and ground state.", "Another structure of this formula, one from the Materials Project in space group P4_32_12, lies 9 meV per atom below the crystal.", "The magnetic order is undecided, since the lowest states are too close to rank with confidence.", "The crystal comes out as a metal with its U, which suits insulators: a U favours moments, and an order of charges or orbitals that would open a gap can be missed."]}, "run_times": {"this_property": ["Our DFT code, r²SCAN+U single point with Bader charges (14 atoms, 9×9×9 k-mesh, spin-polarised): 19 s on 16 vCPUs (AMD EPYC)."]}}